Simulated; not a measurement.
{"formula": "YZr3Co8", "space_group": "R3m", "property": "orbital make-up of the electronic states", "method": {"name": "r²SCAN, with Löwdin's projections of the states", "program": "our DFT code", "known_error": "In our tests on 61 crystals, our DFT code and VASP agreed within 0.05 eV on a centre and 1 point on a share nine times in ten, but another choice of orbitals often changes a share by 10 to 60% of itself, and typically moves a centre by 0.1 eV, or by 0.3 for an early metal's d and 0.7 for a metal's p."}, "notes": ["Our DFT code projects the states on free atoms' orbitals, made orthogonal by Löwdin's method, and our own script averages over energy, so counts and shares are approximate.", "A shell's centre is the mean energy of the middle 80% of its filled states, over all its element's atoms, and its marks are the means around their 10% and 90% points. Its count includes its share of the bonds, so a formally empty shell has one too.", "Energies are from the Fermi level, and states are counted down to −12 eV, or −17 for Y 4d and Zr 4d. A shell may have gaps between its marks, so its centre is a mean and needn't be a level. Weight in a distant band can pull a mark far out, and the centre too.", "Densities of states are of both spins, and are converged to about 5%, except beside narrow peaks and in dips. Those at the Fermi level are averaged over about 0.1 eV, so beside a steep edge they take in its tail.", "The rest of the states lies in shells that aren't named, such as most elements' outer s, or in no orbital, as between the atoms. Most metals' empty p shells aren't projected on, so their neighbours' counts and shares take in part of that weight.", "The d shell of Y is wide enough to take in part of the neighbours' states, so its weight in the filled states and at the Fermi level can be too high.", "The remaining notes are on the crystal's structure and ground state.", "r²SCAN puts the magnetic metals Cr, Fe and Co too low in energy beside many of their compounds, so one that has been made can seem unstable, most of all where that element is among its competing phases.", "r²SCAN can give a metal moments that are too large, or that the real one lacks, and can choose the wrong order."], "structure": {"cell": {"a": 4.944, "c": 24.258}, "sites": [["Y", "3a", 0, 0, 0], ["Zr", "3a", 0, 0, 0.1258], ["Zr", "3a", 0, 0, 0.5004], ["Zr", "3a", 0, 0, 0.6242], ["Co", "3a", 0, 0, 0.3126], ["Co", "3a", 0, 0, 0.8127], ["Co", "9b", 0.1658, 0.8342, 0.3976], ["Co", "9b", 0.1678, 0.8322, 0.8945]], "relaxed_in": "r²SCAN", "starting_structure": "a calculated one from the Alexandria database"}, "values": {"filled_shells": {"Y 4d": {"electrons_per_atom": 2.5, "centre_eV": -2.64, "lower_mark_eV": -4.8, "upper_mark_eV": -0.7}, "Zr 4d": {"electrons_per_atom": 3.2, "centre_eV": -2.57, "lower_mark_eV": -4.7, "upper_mark_eV": -0.6}, "Co 3d": {"electrons_per_atom": 7.8, "centre_eV": -2.38, "lower_mark_eV": -4.0, "upper_mark_eV": -0.8}}, "states_at_the_fermi_level_per_eV_per_atom": 0.57, "mean_states_per_eV_per_atom_in_ranges_from_the_fermi_level": {"−1.5 to 0 eV": 0.99, "−0.3 to 0 eV": 0.89, "0 to 0.3 eV": 0.57, "0 to 1.5 eV": 1.2}, "shares_at_the_fermi_level_percent": {"Co 3d": 54, "Zr 4d": 23, "Y 4d": 4, "the rest": 19}, "states_at_the_fermi_level_per_eV_per_atom_of_its_element": {"Y 4d": 0.31, "Zr 4d": 0.51, "Co 3d": 0.46}}, "ground_state": {"method": "r²SCAN", "program": "our DFT code", "energy_above_hull_meV_per_atom": 55, "magnetic_order": "ferromagnetic"}, "notes_on_the_results": {"notes": ["Within 1.5 eV of the Fermi level the density of states, per eV and atom and averaged over about 0.1 eV, is highest (1.79) at +0.80 eV. Within 1.5 eV of the Fermi level it is lowest (0.54) at +0.05 eV."]}, "run_times": {"this_property": ["Our DFT code, r²SCAN single point with density of states (12 atoms, 9×9×9 k-mesh, 16×16×16 k-mesh for the density of states, spin-polarised): 3.9 min on 16 vCPUs (AMD EPYC)."]}}